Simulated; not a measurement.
{"step": "H in the O vacancy → the vacancy + H on a nearby anion, in a cell of charge +1", "site": "a vacancy of O", "place": "1.1 Å into the amorphous Al₂O₃ from interface 1, the upper (110) face of In₀.₅Ga₀.₅As under Al₂O₃", "stack": "Al₂O₃ on In₀.₅Ga₀.₅As(110)", "series": ["the step H in the O vacancy → the vacancy + H on a nearby anion, in a cell of charge +1, at the O vacancy of amorphous Al₂O₃ in a stack of Al₂O₃ on In₀.₅Ga₀.₅As(110), by its depth at interface 1, the upper (110) face of In₀.₅Ga₀.₅As under Al₂O₃"], "model": "The clean cell has 262 atoms and is 11.8 × 12.5 Å in the plane. It repeats 18 Å of In₀.₅Ga₀.₅As and 12 Å of amorphous Al₂O₃, with no vacuum. The cell is a periodic stack of 18 Å of In₀.₅Ga₀.₅As(110), at its own r²SCAN lattice in the plane, and 12 Å of amorphous Al₂O₃, of about 3.2 g/cm³. The alloy is ordered, with In and Ga in alternate (110) planes, and Ga in the outer ones. The channel's two faces have 8 Ga–O, 4 As–Al, 2 Ga–H and 2 As–H bonds. The film has just enough oxygen to close every shell. The learned potentials NEP89 and PET-MAD melted the film and cooled it over about 110 ps, with restraints that kept the faces' chosen bonds, the layers and a small dipole, and kept it from crystallising. It was chosen from several such quenches for a clean gap and a weak field in the channel, in r²SCAN. r²SCAN made and undid 12 defects in it, to let it settle, and relaxed its atoms and its period. A real interface has many local structures, and this is only one model. Its faces' As was allowed to bond to the film's metal but not to O, which sets a large dipole. Six As and two Ga atoms there are threefold. In HSE06 the film's bands, and probably its defects' levels with them, lie 1.5 eV lower against the channel than on a cation-terminated (001) face, and the barrier for electrons is 1.2 eV in place of 2.8. Measured barriers are nearer the latter.", "method": "Plane-wave PAW DFT in our DFT code, with waves that fade out about a cutoff of 510 eV and end at 561, the one k-point (¼, ¼, ¼) and 0.01 eV of Gaussian smearing. A model of springs sketched routes for this step, with its possible partners and the sides from which they meet. A learned potential followed those, and proposed 4 routes. The meta-GGA r²SCAN took a single point at each one's top, and relaxed the ends of the lowest 2, with all atoms free in a fixed lattice. It ran a climbing-image nudged elastic band of five inner images on 1 of them. The screened hybrid HSE06 then relaxed that route's ends and band again. The values in the double range-separated hybrid HISS are single points on HSE06's structures. A charge's periodic images are removed by this study's own solution of Komsa and Pasquarello's model for layered dielectrics. A band edge is the bulk's in the same functional, lined up by the potential in its layer. Every functional's start, top and end were solved with a search for lower electronic states. This is one step at one site of one model, and another mechanism can be lower. The energies have no vibrations, tunnelling or temperature.", "known_errors": "Against 10 measured activation energies of H₂'s reaction with dangling bonds and of the H's loss, with zero-point terms, HSE06 was 0.35 eV off on average (16% of their size). That missed our marks, but beat predicting no change between like cases. The others' mean misses were: HISS 0.36 eV (17%), r²SCAN 0.39 eV (18%). At the Si and Ge of a channel, its barriers counted from H₂ in the gas were on average 0.33 eV too low (21%), and its energies to free an H atom 0.48 eV too high (18%). Some of the measured barriers count from H₂ dissolved in the oxide, which could move that first error by 0.1 eV (6%) either way. Those are all in Si, SiGe, SiC or SiO₂, and no other material's, passivant's or step's energy was checked. In 162 cases drawn at random, a wider search from another seed found a top over 0.1 eV lower in r²SCAN for 11, by up to 1.05 eV (65% of its barrier). In 124 cases, VASP's r²SCAN barrier on the same structures differed by 0.01 eV on average (0.9%).", "notes": ["In r²SCAN another route's start, with the reactants placed otherwise, lies 0.10 eV under this one's, so the barrier from there is that much higher.", "In HSE06, HISS and r²SCAN the top has spin or a change of bonds elsewhere in the stack. Its energy then depends on this thin cell, so no barrier or reaction energy uses it."], "conventions": "The reaction energy is the end's less the start's. Each is this route's own local minimum, with the reactants or the products side by side, and their lowest form can lie well under it. Atoms keep their numbers in the clean stack, but for added ones and the site's own H, which follow those, and z runs across the layers. Each near atom is given in one periodic image, so a bond may cross the cell's edge. An IAO charge is an atom's charge in our DFT code's intrinsic atomic orbitals. This thin cell's gap is wider than the bulk's, so it can hold a carrier on atoms that it would leave in a thick layer.", "bonds_in_HSE06": {"broken": ["Ga104–O113", "Al147–H263", "Al189–H263"], "formed": ["O113–H263", "Al147–Al189", "Al234–O245"]}, "reaction_energy_eV": {"HSE06": 0.9, "HISS": 0.99, "r²SCAN": 1.08}, "agreement_of_the_functionals": {"all_give_the_reaction_energy_one_sign": true}, "paths": {"HSE06": {"distance_along_it_angstrom": [0.0, 0.86, 1.85, 2.62, 3.48, 4.15, 4.94], "uncorrected_energy_eV": [0.0, 0.31, 1.75, 1.62, 1.42, 1.15, 0.91], "lengths_angstrom": {"Ga104–O113": [2.04, 1.91, 1.99, 2.11, 2.2, 2.74, 3.35], "O113–H263": [2.22, 2.18, 1.16, 0.98, 0.97, 0.97, 0.96], "Al147–Al189": [3.07, 3.13, 2.92, 2.72, 2.63, 2.64, 2.66], "Al147–H263": [1.77, 1.85, 1.86, 2.01, 2.24, 2.35, 2.45], "Al189–H263": [1.59, 1.57, 2.0, 2.45, 3.08, 3.42, 3.63], "Al234–O245": [2.79, 1.97, 1.86, 1.87, 1.9, 2.04, 1.99]}}, "r²SCAN": {"distance_along_it_angstrom": [0.0, 0.92, 1.89, 2.57, 3.41, 4.16, 4.87], "uncorrected_energy_eV": [0.0, 0.34, 1.84, 1.79, 1.61, 1.26, 1.09], "lengths_angstrom": {"Ga104–O113": [2.03, 1.9, 2.0, 2.1, 2.21, 2.85, 3.34], "O113–H263": [2.23, 2.14, 1.12, 1.0, 0.97, 0.97, 0.96], "Al147–Al189": [3.07, 3.1, 2.87, 2.72, 2.63, 2.64, 2.66], "Al147–H263": [1.75, 1.84, 1.86, 2.0, 2.23, 2.36, 2.45], "Al189–H263": [1.59, 1.57, 2.06, 2.43, 3.05, 3.43, 3.62], "Al234–O245": [2.77, 1.94, 1.86, 1.87, 1.9, 2.06, 1.99]}}}, "hydrogen's_vibrations_in_r²SCAN": {"moving_atoms_with_all_others_held": ["H263"], "harmonic_modes_per_cm": {"start": [716, 970, 2045], "top": [169, 774, 1691], "end": [571, 839, 3631]}, "note": "The top's unstable mode needs atoms that are held here, so it isn't among these, and the top's zero-point term keeps a mode too many.", "zero_point_energy_to_add_eV": {"barrier": {"H": -0.068, "D": -0.048}, "reverse_barrier": {"H": -0.149, "D": -0.106}, "reaction_energy": {"H": 0.081, "D": 0.057}}}, "electrons_in_HSE06": {"gap of In₀.₅Ga₀.₅As, eV": 0.52, "start": {"iao_charges": {"H263": -0.24, "Al189": 1.17, "Al147": 1.27, "O113": -0.86}}, "top": {"iao_charges": {"H263": 0.21, "Al189": 0.76, "Al147": 1.2, "O113": -0.82}}, "end": {"iao_charges": {"H263": 0.39, "Al189": 0.78, "Al147": 1.0, "O113": -0.78}}}, "ends_in_HSE06": {"start": [{"atom": "H263", "bonds_angstrom": {"Al189": 1.593, "Al147": 1.77}, "bond_angles_degrees": [131.8]}, {"atom": "Al189", "bonds_angstrom": {"H263": 1.593, "O231": 1.733, "O114": 1.752, "O187": 1.917}, "bond_angles_degrees": [89.7, 94.8, 98.1, 110.9, 122.8, 124.9]}, {"atom": "Al147", "bonds_angstrom": {"H263": 1.77, "O138": 1.815, "O113": 1.824, "O180": 1.832, "O176": 1.898}}, {"atom": "O113", "bonds_angstrom": {"Al234": 1.821, "Al147": 1.824, "Ga104": 2.037}, "bond_angles_degrees": [93.0, 129.1, 136.6]}], "end": [{"atom": "H263", "bonds_angstrom": {"O113": 0.961}}, {"atom": "Al189", "bonds_angstrom": {"O231": 1.804, "O114": 1.828, "O187": 1.998, "Al147": 2.657}, "bond_angles_degrees": [85.0, 93.1, 94.6, 100.6, 107.1, 158.6]}, {"atom": "Al147", "bonds_angstrom": {"O113": 1.837, "O138": 1.855, "O180": 1.864, "O176": 2.05, "Al189": 2.657}}, {"atom": "O113", "bonds_angstrom": {"H263": 0.961, "Al147": 1.837, "Al234": 1.886}, "bond_angles_degrees": [104.1, 118.6, 121.8]}]}, "near_atoms_in_HSE06_angstrom": {"start": {"H263": [0.12, -0.5, 0.58], "O113": [0.03, 1.61, -0.11], "Al147": [0.69, 0.93, 1.45], "Al189": [0.62, -2.01, 0.57], "Ga104": [-1.22, 0.97, -1.59], "O180": [2.45, 0.49, 1.67], "O138": [0.16, 0.3, 3.07], "As105": [-2.7, -0.96, -1.15], "O231": [2.22, -2.13, 1.24], "O114": [-0.13, -3.32, -0.33], "O187": [-0.37, -2.53, 2.12], "O176": [0.44, 2.71, 2.04], "O199": [-2.41, -0.31, 2.48], "Al153": [3.51, -0.74, 0.74], "Al168": [-2.37, -2.11, 2.16], "As93": [-0.11, 1.08, -3.75], "Al173": [-1.49, 0.57, 3.65], "Al234": [0.58, 3.3, 0.28], "As97": [2.66, 3.21, -1.28], "Ga98": [4.01, 1.02, -1.57], "Al132": [0.98, -0.44, 4.46], "Al142": [3.22, 0.95, 3.19], "O115": [-0.66, 4.53, 0.17], "Al160": [-0.24, 3.35, 3.6], "In85": [1.44, 3.15, -3.62], "O190": [2.48, 2.37, 3.87], "O245": [2.17, 4.94, 1.89]}, "top, those over 0.1 Å from the start": {"H263": [0.0, 0.0, 0.0], "O113": [-0.19, 1.14, -0.11], "Al189": [0.52, -1.84, 0.57], "Ga104": [-1.41, 0.9, -1.66], "As105": [-2.84, -1.02, -1.21], "Al234": [1.05, 3.89, 0.65], "Ga98": [4.12, 1.0, -1.56], "O115": [-0.49, 4.65, 0.25], "O245": [2.09, 4.88, 1.83]}, "end, those over 0.1 Å from the start": {"H263": [0.88, 1.59, -0.86], "O113": [0.54, 1.89, -0.01], "Al147": [0.71, 0.81, 1.46], "Al189": [0.48, -1.71, 0.63], "Ga104": [-1.75, 0.73, -2.17], "O180": [2.52, 0.48, 1.75], "O138": [0.18, 0.33, 3.17], "As105": [-2.95, -1.11, -1.28], "O114": [-0.17, -3.14, -0.3], "O187": [-0.43, -2.53, 2.2], "O176": [0.38, 2.7, 2.16], "As93": [-0.07, 1.03, -3.83], "Al234": [0.92, 3.62, 0.64], "As97": [2.83, 3.29, -1.32], "Ga98": [4.15, 1.07, -1.57], "O115": [-0.54, 4.6, 0.26], "Al160": [-0.32, 3.34, 3.66], "O245": [2.01, 4.8, 1.8]}}, "run_times": ["r²SCAN relaxation in our DFT code (262 atoms): 150 s on 16 vCPUs (AMD EPYC).", "r²SCAN single point with a search for lower states in our DFT code, 4 runs (262 atoms): 126 to 268 s each on 32 vCPUs (AMD EPYC).", "sketches of the reaction's routes from a model of springs: 4 s on 2 vCPUs (AMD EPYC).", "searches for saddles and their ends with a learned potential, and not DFT (262 atoms): 42 s on one shared H100.", "r²SCAN single point in our DFT code, 4 runs (262 atoms): 108 to 219 s each on 16 vCPUs (AMD EPYC, Intel Xeon, Intel Xeon 6975P-C).", "r²SCAN relaxation of a reaction's end in our DFT code, 4 runs (262 atoms): 293 to 695 s each on 16 vCPUs (AMD EPYC, Intel Xeon, Intel Xeon 6975P-C, Intel Xeon Platinum 8124M).", "r²SCAN elastic band in our DFT code (262 atoms): 1,647 s on 32 vCPUs (Intel Xeon).", "HSE06 relaxation in our DFT code (262 atoms): 30 s on one H200.", "HSE06 single point with a search for lower states in our DFT code (262 atoms): 59 s on one H200.", "HSE06 relaxation of a reaction's end in our DFT code, 2 runs (262 atoms): 366 to 431 s each on 32 vCPUs (AMD EPYC, AMD EPYC 9755).", "HSE06 elastic band in our DFT code (262 atoms): 146 s on one H100.", "HSE06 single point with a search for lower states in our DFT code, 3 runs (262 atoms): 56 s each on one H100.", "HISS single point with a search for lower states in our DFT code, 4 runs (262 atoms): 72 to 85 s each on one H100.", "r²SCAN displacements of hydrogen in our DFT code, 3 runs (262 atoms): 275 to 973 s each on 16 vCPUs (AMD EPYC, Intel Xeon)."]}